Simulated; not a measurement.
{"formula": "BaPt2P2", "space_group": "I4/mmm", "property": "relaxed structure and formation energy", "method": {"name": "r²SCAN", "program": "our DFT code", "known_error": "On compounds other than oxides and halides in our tests, it missed measured formation enthalpies by 0.06 eV per atom and volumes by 1.6% on average. Its competing phases and elements may have used any of our builds. Put on one zero, their energies agreed within 0.13 meV per atom in nine of ten, but about one magnetic run in fifty ended in another state."}, "notes": ["A learned potential took the relaxation's first steps, and DFT finished it. No distortion of lower symmetry was looked for, except any that an order of spins or orbitals brings, so the crystal may be unstable against one.", "The values with spin–orbit coupling rest on a further run, with no atom moved. All the others leave it out. In our tests on six compounds, our DFT code and VASP differed by 0.01 eV per atom on average in the coupling's effect on the formation energy.", "The hull is built from a list of measured and predicted phases of these elements, in the same method. Most of those were relaxed by a learned potential and then loosely by DFT, which in a few left the potential's cell as it was.", "In our tests the cohesive energies of 22 transition metals missed by 0.4 eV per atom on average, and a compound carries its elements' errors in proportion.", "The states at the Fermi level are averaged over about 0.1 eV.", "The formation energy is relative to bcc Ba, fcc Pt and black P (measured enthalpies usually start from red P or else from white P, which lies higher)."], "structure": {"cell": {"a": 4.543, "c": 10.088}, "sites": [["Ba", "2a", 0, 0, 0], ["Pt", "4e", 0, 0, 0.3293], ["P", "4d", 0, 0.5, 0.25]], "relaxed_in": "r²SCAN", "before_relaxation": {"source": "a calculated one from the Alexandria database", "space_group": "I4/mmm", "cell": {"a": 4.544, "c": 10.058}, "sites": [["Ba", "2a", 0, 0, 0], ["Pt", "4e", 0, 0, 0.3374], ["P", "4d", 0, 0.5, 0.25]]}}, "values": {"formation_energy_eV_per_atom": -0.924, "energy_above_hull_meV_per_atom": 124, "cohesive_energy_eV_per_atom": 4.96, "band_gap_eV": 0.0, "states_at_fermi_level_per_eV_per_atom": 0.48, "unenhanced_sommerfeld_coefficient_mJ_per_K2_per_mol_of_atoms": 1.12, "density_g_per_cm3": 9.4, "volume_Å3_per_atom": 20.82, "magnetic_order": "none", "formation_energy_with_spin_orbit_eV_per_atom": -0.91, "band_gap_with_spin_orbit_eV": 0.0, "states_at_fermi_level_with_spin_orbit_per_eV_per_atom": 0.46, "dimensions_of_bonding": 3, "is_polar": false, "nearest_neighbours_Å": {"Pt–P": 2.41, "Ba–Pt": 3.32}, "neighbours": {"Ba": "10 Pt (2 at 3.32 and 8 at 3.65 Å) and 8 P at 3.39 Å", "Pt": "4 P at 2.41 Å, 5 Ba (1 at 3.32 and 4 at 3.65 Å) and 5 Pt (1 at 3.44 and 4 at 3.59 Å)", "P": "4 Pt at 2.41 Å and 4 Ba at 3.39 Å"}, "lowest_mixture_of_other_formulas": [{"formula": "BaPt3P2", "space_group": "C2/m", "share_of_atoms": 0.4, "formation_energy_eV_per_atom": -0.947, "structure_is_from": "Alexandria"}, {"formula": "BaPt2P3", "space_group": "P2_1/c", "share_of_atoms": 0.4, "formation_energy_eV_per_atom": -1.045, "structure_is_from": "the Materials Project"}, {"formula": "BaPtP", "space_group": "P2_13", "share_of_atoms": 0.2, "formation_energy_eV_per_atom": -1.257, "structure_is_from": "the Materials Project"}], "energy_above_that_mixture_meV_per_atom": 124}, "notes_on_the_results": {"notes": ["Through its 8 P, Ba shares faces with 2 Pt, edges with 12 Ba and 8 Pt, and corners with 8 Pt. Through its 4 P, Pt shares a face with 1 Ba, edges with 4 Ba and 4 Pt, and corners with 4 Ba and 4 Pt (Pt–P–Pt 141°).", "Another structure of this formula, one built by analogy with a form of BaPd₂P₂, in space group P4/mmm, lies 63 meV per atom above the crystal.", "No lower state came from starting with parallel spins."]}, "run_times": {"relaxation_and_ground_state": ["The learned potential PET-MAD, first guess at the structure, which DFT may not use (5 atoms): 16 s on 4 vCPUs (AMD EPYC).", "Our DFT code, r²SCAN single point, 5 runs (5 atoms): from 6 s (75 k-points, spin-polarised) to 12 s (400 k-points, spin-polarised, light settings) on 4 vCPUs (Intel Xeon), summing to 47 s.", "Our DFT code, r²SCAN relaxation, 2 runs (5 atoms, 5 steps): 13 s (400 k-points) and 20 s (864 k-points) on 4 vCPUs (Intel Xeon).", "Our DFT code, r²SCAN single point with band energies (5 atoms, 432 k-points, bands at 199 k-points): 23 s on 4 vCPUs (Intel Xeon).", "Our DFT code, r²SCAN single point with density of states (5 atoms, 243 k-points, 1,944-point k-mesh for the density of states): 13 s on 4 vCPUs (Intel Xeon).", "Our DFT code, r²SCAN+SOC single point with density of states (5 atoms, 243 k-points, 1,944-point k-mesh for the density of states): 13 s on 16 vCPUs (Intel Xeon).", "Together these used 12 vCPU-minutes."]}}